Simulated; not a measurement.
{"formula": "C13H9Cl2N5OS2", "space_group": "P-1", "property": "refractive index and optical absorption", "method": {"name": "r²SCAN+rVV10 by independent particles, moved to HSE06's gap, without excitons, local fields, phonons or spin–orbit coupling", "program": "dft", "known_error": "In our tests on three crystals of molecules or rare-gas atoms the refractive index was 6 to 9% too high, partly because their relaxed cells are denser than the measured ones."}, "notes": ["Local fields, which are strong in a molecule or a molecular ion, would lower the index most along its bonds, and can halve the birefringence, though they hardly changed a carbonate's.", "The onsets rest on HSE06's gap, which is too narrow in such crystals, and leave out excitons, which lower a real edge and so take back much of that error, or reverse it. In our two tests, that gap lay 0.3 and 0.4 eV above the measured edge of absorption.", "Coordinates of k are in the reciprocal axes of the conventional cell.", "The remaining notes are on the crystal's structure and ground state.", "In a crystal of molecules, the gap in r²SCAN+rVV10 was typically 35 to 45% narrower than by G₀W₀ in our tests."], "structure": {"cell": {"a": 7.01, "b": 11.388, "c": 11.369, "alpha": 115.74, "beta": 96.7, "gamma": 105.89}, "sites": [["C", "2i", -0.0155, 0.1364, 0.2183], ["C", "2i", 0.0886, 0.3832, 0.7227], ["C", "2i", 0.119, 0.3806, 0.8443], ["C", "2i", 0.1243, 0.0613, 0.2287], ["C", "2i", 0.144, 0.3291, 0.1669], ["C", "2i", 0.1863, 0.5018, 0.7143], ["C", "2i", 0.2527, 0.5004, 0.9596], ["C", "2i", 0.3015, 0.4866, 0.3671], ["C", "2i", 0.3205, 0.6202, 0.8312], ["C", "2i", 0.3584, 0.6219, 0.956], ["C", "2i", 0.3703, 0.9718, 0.2835], ["C", "2i", 0.4809, 0.7519, 0.2155], ["C", "2i", 0.4881, 0.2573, 0.9186], ["H", "2i", 0.0409, 0.2867, 0.8483], ["H", "2i", 0.1144, 0.8603, 0.7139], ["H", "2i", 0.1107, 0.9194, 0.8861], ["H", "2i", 0.0832, 0.2647, 0.0582], ["H", "2i", 0.1592, 0.5012, 0.6184], ["H", "2i", 0.2787, 0.4983, 0.0546], ["H", "2i", 0.323, 0.6963, 0.2083], ["H", "2i", 0.3994, 0.5857, 0.4536], ["H", "2i", 0.4207, 0.2935, 0.7505], ["O", "2i", 0.3385, 0.1743, 0.9202], ["N", "2i", 0.1005, 0.2788, 0.2515], ["N", "2i", 0.1268, 0.9517, 0.125], ["N", "2i", 0.2023, 0.3786, 0.3813], ["N", "2i", 0.266, 0.8997, 0.1551], ["N", "2i", 0.2701, 0.4617, 0.237], ["S", "2i", 0.2992, 0.1109, 0.3783], ["S", "2i", 0.4405, 0.0705, 0.6496], ["Cl", "2i", 0.0768, 0.7664, 0.4225], ["Cl", "2i", 0.4309, 0.7667, 0.816]], "relaxed_in": "r²SCAN+rVV10", "starting_structure": "a measured one from the Crystallography Open Database"}, "values": {"refractive_index_at_long_wavelengths": 1.83, "electronic_permittivity": 3.35, "refractive_index_at_589_nm": 1.88, "refractive_index_at_589_nm_by_polarisation": {"at 19° from a": 1.71, "at 24° from b": 1.9, "at 60° from c": 2.02}, "birefringence_at_long_wavelengths": 0.275, "birefringence_at_589_nm": 0.307, "abbe_number": 22, "onset_of_direct_absorption_at_1_per_μm_eV": 4.06, "onset_above_band_gap_eV": 0.19, "onset_of_direct_absorption_at_10_per_μm_eV": 4.44, "direct_absorption_at_589_nm_per_μm": 0, "efficiency_of_an_ideal_solar_cell_0.5_μm_thick_by_direct_absorption_percent": 0.0}, "ground_state": {"method": "r²SCAN+rVV10", "program": "dft", "energy_above_hull_meV_per_atom": 358, "magnetic_order": "none"}, "notes_on_the_results": {"notes": ["Every transition is moved up by 0.87 eV, which makes the least direct gap 3.88 eV, as in HSE06. That is also its band gap, to within 0.02 eV.", "The transition across r²SCAN+rVV10's least direct gap, at the zone-boundary point k = (0.5, 0, 0), is forbidden or nearly so: its Kane energy 2|p|²/m is under 0.01 eV. The first transition at that point whose mean Kane energy is 1 eV or more lies 0.89 eV higher.", "Some polarisation reaches 1 per μm at 3.90 eV, and at 4.46 eV all of them do, a spread of 0.56 eV. The first polarisation lies at 63° from b and the last at 36° from b, 74° apart. In between, the strongest absorption falls back to 0.02 per μm, at 4.02 eV.", "Up to 11 eV, the mean ε₂, smoothed by 0.1 eV, has 5 peaks, of which the lowest in energy and the most prominent are 3.9 at 4.9 eV, 2.3 at 5.7 eV, 2.7 at 6.4 eV and 2.8 at 7.2 eV.", "The remaining notes are on the crystal's structure and ground state.", "Its volume ends 6% smaller than in the measured structure from which it began. The calculation leaves out thermal and zero-point expansion."]}, "run_times": {"this_property": ["HSE06 single point with band energies (64 atoms, 12 k-points, bands at 4 k-points): 60 s on 32 vCPUs (Intel Xeon).", "r²SCAN+rVV10 single point with independent-particle optics (64 atoms, 36 k-points, 289 bands, k·p interpolation between the k-points): 2.3 min on 16 vCPUs (Intel Xeon).", "r²SCAN+rVV10 single point with independent-particle optics (64 atoms, 36 k-points, 1 k-point for the optics, 94 empty bands): 93 s on 16 vCPUs (Intel Xeon).", "Together these used 94 vCPU-minutes."]}}